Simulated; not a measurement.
{"formula": "Li8Bi2PdO10", "space_group": "C2/m", "property": "surface energy and band edges", "of": {"face": "(0 0 1)", "termination": "Li, with O at 0.15 Å beneath it as cut"}, "method": {"name": "r²SCAN on a slab, with HSE06 for the band edges that are marked so", "program": "dft", "known_error": "In our tests on ten faces, ionisation energies were on average 0.4 eV off in HSE06 and 0.8 in r²SCAN, and up to 1.1 and 1.7 too low (MgO), and seven faces' affinities 0.3 and 0.4 eV off on average, and up to 0.9 and 1.2; the surface energy is untested."}, "notes": ["The cut breaks 29.5 Li–O (2.01 to 2.36 Å) bonds per nm², for the two new faces together.", "The slab is bare and stoichiometric. A learned potential (PET-OMat) chose its cut and starting positions, from which r²SCAN relaxed it, with its middle held. A reconstruction may have been missed.", "The remaining notes are on the crystal's structure and ground state.", "In our tests on compounds of Rh, Ir, Pd, Pt or Au with oxygen or a halogen, the gap in r²SCAN was typically 30 to 50% narrower than HSE06's, which may itself be too wide."], "values": {"surface_energy_J_per_m2": 0.6, "ionisation_energy_eV": 5.51, "electron_affinity_eV": 4.02, "ionisation_energy_hse06_eV": 6.42, "electron_affinity_hse06_eV": 3.85, "gap_at_face_eV": 1.5, "tensile_surface_stress_averaged_over_directions_N_per_m": -0.1, "outer_atoms_move_out_from_slab_middle_A": {"Li": -0.12}}, "structure": {"cell": {"a": 9.665, "b": 4.212, "c": 11.031, "beta": 105.58}, "sites": [["Li", "4i", 0.0831, 0, 0.613], ["Li", "4i", 0.2484, 0, 0.907], ["Li", "4i", 0.3798, 0, 0.5391], ["Li", "4i", 0.4513, 0, 0.1972], ["Bi", "4i", 0.1834, 0, 0.2804], ["Pd", "2a", 0, 0, 0], ["O", "4i", 0.0362, 0, 0.8299], ["O", "4i", 0.1293, 0, 0.4463], ["O", "4i", 0.2121, 0, 0.0917], ["O", "4i", 0.326, 0, 0.7389], ["O", "4i", 0.4002, 0, 0.3592]], "relaxed_in": "r²SCAN", "starting_structure": "a measured one from the Crystallography Open Database", "slab": {"atoms": 42, "thickness_A": 21.3, "surface_cell": {"a": 4.21, "b": 5.27, "gamma": 113.5}}}, "ground_state": {"method": "r²SCAN", "program": "dft", "energy_above_hull_meV_per_atom": 0, "magnetic_order": "none"}, "notes_on_the_results": {"notes": ["The values leave out spin–orbit coupling, which takes the crystal's gap from 1.50 to 1.48 eV, and can move both band edges."]}, "run_times": {"this_property": ["The learned potential PET-OMat, first guess at the structure, which DFT may not use (21 atoms): 11 s on 4 vCPUs (AMD EPYC).", "The learned potential PET-OMat, screening and relaxations of candidate slabs, 4 runs: from 60 s (at most 128 atoms, 1 face) to 8.7 min (at most 128 atoms, 17 faces) on 16 vCPUs, summing to 15 min.", "r²SCAN relaxation in a fixed cell, 7 runs (cell with vacuum): from 10 s (21 atoms, 16 k-points, 7 steps) to 3.8 min (168 atoms, 18 k-points, 5 steps) on 16 vCPUs (AMD EPYC), summing to 9.1 min.", "r²SCAN single point, 4 runs (21 atoms): from 11 s (9 k-points, cell with vacuum) to 18 s (75 k-points) on 4 vCPUs (AMD EPYC), summing to 57 s.", "r²SCAN single point, 8 runs: from 13 s (42 atoms, 25 k-points, cell with vacuum) to 5.3 min (168 atoms, 39 k-points, cell with vacuum) on 16 vCPUs (AMD EPYC), summing to 11 min.", "r²SCAN single point with band energies, 2 runs (cell with vacuum): 29 s (42 atoms, 25 k-points, bands at 43 k-points) and 2.2 min (168 atoms, 6 k-points, bands at 14 k-points) on 16 vCPUs (AMD EPYC).", "r²SCAN single point with band energies, 2 runs (21 atoms, bands at 1 k-point): 10 s (50 k-points) and 19 s (100 k-points) on 4 vCPUs (AMD EPYC).", "HSE06 single point with band energies (21 atoms, 100 k-points, bands at 4 k-points): 54 s on 16 vCPUs (AMD EPYC).", "HSE06 single point, 3 runs (cell with vacuum): from 12 s (21 atoms, 9 k-points) to 3.8 min (105 atoms, 5 k-points) on 16 vCPUs (AMD EPYC), summing to 6.3 min.", "Together these used 12 vCPU-hours.", "These runs were for 3 cuts of its faces together."]}}